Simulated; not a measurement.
{"formula": "LaYSb", "space_group": "I4/mmm", "property": "relaxed structure and formation energy", "method": {"name": "r²SCAN+rVV10", "program": "dft", "known_error": "On compounds with a large volume per atom in our tests, it missed measured formation enthalpies by 0.06 eV per atom and volumes by 1.7% on average. Its competing phases and elements may have used any of our builds. Put on one zero, their energies agreed within 0.13 meV per atom in nine of ten, but about one magnetic run in fifty ended in another state."}, "notes": ["A learned potential took the relaxation's first steps, and DFT finished it. No distortion of lower symmetry was looked for, except any that an order of spins or orbitals brings, so the crystal may be unstable against one.", "The values with spin–orbit coupling rest on a further run, with no atom moved and the spins started along c. All the others leave it out.", "The hull is built from a list of measured and predicted phases of these elements, in the same method. Most of those were relaxed by a learned potential and then loosely by DFT, which in a few left the potential's cell as it was.", "In our tests the cohesive energies of 22 transition metals missed by 0.4 eV per atom on average, and a compound carries its elements' errors in proportion.", "The states at the Fermi level are averaged over about 0.1 eV.", "The formation energy is relative to double hcp La, hcp Y (ferromagnetic in r²SCAN+rVV10, unlike the real metal; the moments lower that metal by about 40 meV per Y atom) and rhombohedral Sb."], "caution": "Some of these results are doubtful; see the notes after them.", "structure": {"cell": {"a": 4.452, "c": 17.725}, "sites": [["La", "4c", 0, 0.5, 0], ["Y", "4e", 0, 0, 0.1806], ["Sb", "4e", 0, 0, 0.355]], "relaxed_in": "r²SCAN+rVV10", "before_relaxation": {"source": "a calculated one from the Alexandria database", "space_group": "I4/mmm", "cell": {"a": 4.487, "c": 17.688}, "sites": [["La", "4c", 0, 0.5, 0], ["Y", "4e", 0, 0, 0.18], ["Sb", "4e", 0, 0, 0.3556]]}}, "values": {"formation_energy_eV_per_atom": -1.019, "energy_above_hull_meV_per_atom": 23, "cohesive_energy_eV_per_atom": 4.81, "band_gap_eV": 0.0, "states_at_fermi_level_per_eV_per_atom": 0.76, "unenhanced_sommerfeld_coefficient_mJ_per_K2_per_mol_of_atoms": 1.79, "density_g_per_cm3": 6.61, "volume_Å3_per_atom": 29.28, "magnetic_order": "ferromagnetic", "kind_of_order_is_decided_in_this_method": false, "net_moment_μB_per_formula_unit": 0.49, "formation_energy_with_spin_orbit_eV_per_atom": -1.018, "band_gap_with_spin_orbit_eV": 0.0, "states_at_fermi_level_with_spin_orbit_per_eV_per_atom": 0.77, "dimensions_of_bonding": 3, "is_polar": false, "nearest_neighbours_Å": {"Y–Sb": 3.09, "La–La": 3.15}, "neighbours": {"La": "4 La at 3.15 Å, 4 Sb at 3.40 Å and 4 Y at 3.90 Å", "Y": "5 Sb (1 at 3.09 and 4 at 3.21 Å) and 4 La at 3.90 Å", "Sb": "5 Y (1 at 3.09 and 4 at 3.21 Å) and 4 La at 3.40 Å"}, "shortest_distances_of_other_pairs_Å": {"Y–Y": 4.0}, "lowest_mixture_of_other_formulas": [{"formula": "La2Sb", "space_group": "I4/mmm", "share_of_atoms": 0.5, "formation_energy_eV_per_atom": -1.091, "structure_is_from": "the Materials Project"}, {"formula": "Y5Sb3", "space_group": "P6_3/mcm", "share_of_atoms": 0.444, "formation_energy_eV_per_atom": -1.117, "structure_is_from": "the Materials Project"}, {"formula": "Y", "share_of_atoms": 0.056}], "energy_above_that_mixture_meV_per_atom": 23}, "notes_on_the_results": {"notes": ["Another structure of this formula, one built by analogy with a form of LaScSb, in space group I4/mmm too but with its atoms arranged differently, lies 21 meV per atom below the crystal. That structure has a formation energy of −1.040 eV per atom and 31.1 Å³ per atom, and is listed with 6 atoms in its primitive cell. On its own mesh of k-points, that structure's gap is zero in r²SCAN+rVV10 (a full calculation may find another magnetic order, and a gap that differs by about 1 eV).", "The magnetic order is undecided, since the lowest states are too close to rank with confidence. DFT often gives a metal weak moments that the real one lacks, so this one's may not be real."]}, "run_times": {"relaxation_and_ground_state": ["The learned potential PET-MAD, first guess at the structure, which DFT may not use (6 atoms): 11 s on 4 vCPUs (AMD EPYC).", "r²SCAN+rVV10 single point, 10 runs: from 4 s (6 atoms, 243 k-points, light settings) to 60 s (6 atoms, 243 k-points, spin-polarised, light settings) on 4 vCPUs, summing to 3.8 min.", "r²SCAN+rVV10 single point, 2 runs (12 atoms, 100 k-points, spin-polarised, light settings): 8 to 9 s each on 16 vCPUs (AMD EPYC).", "r²SCAN+rVV10 relaxation (6 atoms, 243 k-points, spin-polarised, 5 steps): 10 s on 16 vCPUs (AMD EPYC).", "r²SCAN+rVV10 single point with band energies (6 atoms, 512 k-points, bands at 127 k-points, spin-polarised): 10 s on 16 vCPUs (AMD EPYC).", "r²SCAN+rVV10 single point with density of states (6 atoms, 147 k-points, 1,176-point k-mesh for the density of states, spin-polarised): 9 s on 16 vCPUs (AMD EPYC).", "r²SCAN+rVV10+SOC single point with density of states (6 atoms, 147 k-points, 1,176-point k-mesh for the density of states): 33 s on 16 vCPUs (AMD EPYC).", "Together these used 37 vCPU-minutes."]}}